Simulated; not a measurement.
{"formula": "TlAuBr6", "space_group": "P-1", "property": "refractive index and optical absorption", "method": {"name": "r²SCAN+rVV10 by independent particles, moved to HSE06's gap, without excitons, local fields, phonons or spin–orbit coupling", "program": "dft", "known_error": "In our tests on 54 crystals with direct gaps over 1.2 eV, it missed the refractive index measured below the gap by 3% on average, while Abbe numbers were about a quarter too high, and absorption near the edge was often only half the measured."}, "notes": ["Local fields would lower the index and the absorption most for light polarised perpendicular to its layers. In our tests on four layered semiconductors, that index less the one within the layers was 0.2 to 0.6 too high, so a large birefringence may be half the real one, and a small one many times too small or of the wrong sign. If p, d or f levels of Tl and Au form a band edge, spin–orbit coupling mixes them, which can brighten a weak or forbidden transition, though not one that parity forbids, and can shrink the spread between polarisations.", "The onsets share the error of HSE06's gap. In our one test on a compound with trivalent Cu, Ag or Au, the mixed-valent AgO, HSE06's gap was a few tenths of an eV narrower than the measured one, though it often overstates other metals' gaps between d levels.", "In our tests on five halides of Tl or Pb, HSE06's gap with the coupling was 0.4 to 1.0 eV narrower than the measured one.", "Coordinates of k are in the reciprocal axes of the conventional cell.", "The remaining notes are on the crystal's structure and ground state.", "In our tests on compounds of Rh, Ir, Pd, Pt or Au with oxygen or a halogen, the gap in r²SCAN+rVV10 was typically 30 to 50% narrower than HSE06's, which may itself be too wide."], "caution": "Some of these results are doubtful; see the notes after them.", "structure": {"cell": {"a": 5.97, "b": 7.262, "c": 6.633, "alpha": 68.25, "beta": 72.52, "gamma": 81.96}, "sites": [["Tl", "1a", 0, 0, 0], ["Au", "1e", 0.5, 0.5, 0], ["Br", "2i", 0.0884, 0.7963, 0.3695], ["Br", "2i", 0.2632, 0.3807, 0.8298], ["Br", "2i", 0.4373, 0.8372, 0.7535]], "relaxed_in": "r²SCAN+rVV10", "starting_structure": "a calculated one from the Alexandria database"}, "values": {"refractive_index_at_long_wavelengths": 2.41, "electronic_permittivity": 5.8, "refractive_index_at_589_nm": 2.94, "refractive_index_at_589_nm_by_polarisation": {"at 52° from a": 2.07, "at 37° from b": 3.01, "at 36° from c": 3.55}, "birefringence_at_long_wavelengths": 0.805, "birefringence_at_589_nm": 1.476, "abbe_number": null, "onset_of_direct_absorption_at_1_per_μm_eV": 2.23, "onset_above_band_gap_eV": 0.23, "onset_of_direct_absorption_at_10_per_μm_eV": 2.37, "direct_absorption_at_589_nm_per_μm": 0.059, "efficiency_of_an_ideal_solar_cell_0.5_μm_thick_by_direct_absorption_percent": 16.5}, "ground_state": {"method": "r²SCAN+rVV10", "program": "dft", "energy_above_hull_meV_per_atom": 33, "magnetic_order": "none"}, "notes_on_the_results": {"notes": ["Every transition is moved up by 0.75 eV, which makes the least direct gap 2.09 eV, as in HSE06. The band gap in HSE06 is 2.00 eV, and without phonons nothing is absorbed between the two.", "The transition across r²SCAN+rVV10's least direct gap, at the zone-boundary point k = (0.5, 0.5, 0.5), is forbidden or nearly so: its Kane energy 2|p|²/m is under 0.01 eV. The first transition at that point whose mean Kane energy is 1 eV or more lies 1.71 eV higher.", "Some polarisation reaches 1 per μm at 2.19 eV, and at 2.32 eV all of them do, a spread of 0.14 eV. The first polarisation lies at 22° from a and the last at 49° from c, 68° apart.", "Up to 9 eV, the mean ε₂, smoothed by 0.1 eV, has peaks of 7.4 at 2.8 eV, 3.8 at 5.5 eV and 4.3 at 7.2 eV.", "Light of 589 nm lies above the direct gap, so the index there is the real part of a complex one, which we haven't tested and which can change fast with the wavelength. The mean index rises by 0.4766 from 656 to 486 nm, for an Abbe number of 4.1, which doesn't count, since the crystal absorbs at or near those wavelengths.", "Sunlight (AM1.5G) offers 14.6 mA/cm² above the band gap of 2.00 eV, of which a film 500 nm thick on a mirror, with no reflection at its front, absorbs 10.6 by direct transitions. With only the radiative loss of a perfect absorber with that gap, a film's efficiency would be 16.5%.", "Spin–orbit coupling, which is left out, narrows the least direct gap by 0.09 eV, and may move the onsets by as much.", "In hindsight, the test on AgO probably shows no error of HSE06's."]}, "run_times": {"this_property": ["HSE06 single point with band energies (8 atoms, 60 k-points, bands at 9 k-points): 23 s on 16 vCPUs (Intel Xeon).", "r²SCAN+rVV10 single point with independent-particle optics (8 atoms, 75 k-points, 82 bands, k·p interpolation between the k-points): 49 s on 4 vCPUs (Intel Xeon).", "r²SCAN+rVV10 single point with independent-particle optics (8 atoms, 75 k-points, 1 k-point for the optics, 14 empty bands): 33 s on 4 vCPUs (Intel Xeon).", "Together these used 12 vCPU-minutes."]}}